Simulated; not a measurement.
{"formula": "BaCa2ZnF8", "space_group": "P-1", "property": "lattice thermal conductivity", "of": {"temperature_K": 300}, "method": {"name": "harmonic phonons by finite displacements in r²SCAN", "program": "Our DFT code for the forces and phonopy 4.13 for the interpolation, with our own scripts for the force constants and sums", "known_error": "In our tests of r²SCAN, 11 of 136 crystals with a measured structure had an imaginary mode, and in 7 crystals whose lowest mode was at 20i to 73i cm⁻¹, VASP's lay within 9 cm⁻¹ of it."}, "notes": ["Wavevectors q are in the reciprocal axes of the conventional cell.", "The remaining notes are on the crystal's structure and ground state.", "The gap of a halide in r²SCAN is typically 25 to 35% too narrow, by our tests."], "structure": {"cell": {"a": 4.345, "b": 5.444, "c": 7.574, "alpha": 90.92, "beta": 85.96, "gamma": 87.83}, "sites": [["Ba", "1a", 0, 0, 0], ["Ca", "2i", 0.4488, 0.5117, 0.2677], ["Zn", "1b", 0, 0, 0.5], ["F", "2i", 0.0657, 0.3111, 0.7292], ["F", "2i", 0.1638, 0.171, 0.297], ["F", "2i", 0.3577, 0.7486, 0.5141], ["F", "2i", 0.4911, 0.7294, 1.0036]], "relaxed_in": "r²SCAN", "starting_structure": "a calculated one from the Alexandria database"}, "values": {"conductivity_W_per_m_K": null}, "ground_state": {"method": "r²SCAN", "program": "our DFT code", "energy_above_hull_meV_per_atom": 115, "magnetic_order": "none"}, "notes_on_the_results": {"notes": ["No conductivity was calculated, since the Boltzmann equation needs every phonon to be real.", "There are imaginary modes at 8 of the 8 wavevectors that were calculated. The lowest calculated mode is 94i cm⁻¹ at q = (1/2, 0, 0). It has 58% of its kinetic energy on Zn and 38% on F. So the crystal would distort at 0 K, unless zero-point motion prevents it. Heat can make such a structure stable, which harmonic phonons can't show."]}, "run_times": {"this_property": ["Our DFT code, r²SCAN single point, 178 runs: from 6 s (12 atoms, 64 k-points) to 52 s (24 atoms, 32 k-points) on 4 vCPUs, summing to 67 min.", "Our DFT code, r²SCAN DFPT permittivity and Born charges with their ground state (12 atoms, 48 k-points, further k-points of its own for the field's response): 19 s on 16 vCPUs (Intel Xeon).", "phonopy, phonon spectrum and thermal properties from given force constants (12 atoms): 13 s on 4 vCPUs (Intel Xeon).", "phonopy, phonon density of states from given force constants (12 atoms): 5 s on 4 vCPUs (Intel Xeon).", "Together these used 4.6 vCPU-hours."]}}